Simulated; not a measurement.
{"material": "amorphous Al₆₀Si₂₂Hf₁₈ oxynitride with 46% N", "family": "amorphous high-κ oxides", "design": {"base": "Al", "second": "Hf", "second_percent": 18, "third": "Si", "third_percent": 22, "fourth": null, "fourth_percent": 0, "nitrogen": 46}, "nominal_atomic_percent": {"Al": 25.19, "Hf": 7.56, "N": 26.69, "O": 31.33, "Si": 9.24}, "method": "One cell of this glass, which learned potentials quenched from the melt and DFT then relaxed. One cell's values scatter about the glass's. Springs kept the hot anions from pairing. So fast a quench leaves more disorder than a real glass has, and the composition may really crystallise or unmix. VASP then calculated the cells in r²SCAN+rVV10 at one k-point, without spin. A cell counts as relaxed if no force is over 0.15 eV/Å. A learned potential proposes how the ions follow a strain or a field, and directions in which it slides are pinned. That can leave one cell's modulus a fifth too high. The moduli are Voigt's averages, an upper bound. Neighbours are counted within 1.32 times the cation's usual distance to its three nearest anions, and their means are over the cations. The mean bond length averages each kind of bond's median. The formation energy is from the elements' crystals and molecules, whose runs had their own cutoff and k-meshes, with no correction. The electrons' responses are plain r²SCAN's. The spectrum is of independent electrons on a finer mesh, with the empty bands raised by HSE06's shift. Tauc's line is fitted where α is 30,000 to 200,000 per cm, and no gap is given where it ends well below the cells' lowest transitions. The index is at 633 nm, from ε∞ in a finite field, with that spectrum's dispersion.", "check_against_measurements": {"summary": "Against measurements on dense films and bulk glasses of oxides and oxynitrides, this method's mean error, and its root-mean-square error in a change, were: density 1% low and 5% (45 cases); Young's modulus 18% low and 21% (29 cases); index 1% high and 3% (34 cases); dielectric constant κ 3% low and 37% (76 cases); Tauc gap 13% low and 23% (31 cases, and 1 with no value). Over amorphous materials of all sorts, they were 1% high and 2% for 50 bond lengths, and 1% high and 13% for 53 coordination numbers. No formation energy or thermal conductivity was compared.", "properties": {"density": {"bar": "met", "least_change_taken_as_resolved": "12%"}, "Young's modulus": {"bar": "missed, with an error in a change of 21% (23% among films), against a bar of 11% and 64% for predicting no change", "least_change_taken_as_resolved": "26%"}, "refractive index": {"bar": "missed, with an error in a change of 4.1% among films, against a bar of 3.5% and 19% for predicting no change", "least_change_taken_as_resolved": "7%"}, "dielectric constant κ": {"bar": "missed, with an error in a change of 37% (45% among films), against a bar of 15% and 90% for predicting no change", "least_change_taken_as_resolved": "57%"}, "Tauc gap": {"bar": "missed, with an error in a change of 23%, against a bar of 9% and 39% for predicting no change", "least_change_taken_as_resolved": "26%"}, "mean bond length": {"bar": "missed, with an error in a change of 2.7% among films, against a bar of 2% and 22% for predicting no change", "least_change_taken_as_resolved": "4%"}, "mean coordination number": {"bar": "missed, with an error in a change of 13% (15% among films), against a bar of 10% and 69% for predicting no change", "least_change_taken_as_resolved": "17%"}}}, "atoms_in_the_cell": {"Al": 24, "Hf": 8, "N": 26, "O": 31, "Si": 9}, "density_g_per_cm3": 4.77, "youngs_modulus_gpa": 180.673, "mean_coordination": 4.561, "mean_bond_length_angstrom": 1.882, "formation_energy_ev_per_atom": -2.333, "bulk_modulus_gpa": 135.764, "shear_modulus_gpa": 70.675, "failures": [], "structure_from_the_learned_potential": {"cubic_cell_side_angstrom": 10.367, "positions_angstrom": {"Al": [[9.376, 9.402, 10.089], [4.825, 3.902, 0.092], [1.5, 1.245, 7.935], [6.366, 9.939, 9.075], [4.678, 6.728, 4.835], [7.306, 0.285, 3.33], [6.052, 4.727, 6.052], [7.97, 7.287, 9.483], [8.575, 8.484, 2.618], [2.443, 9.781, 2.574], [7.382, 5.108, 0.994], [2.946, 4.631, 4.98], [0.029, 9.731, 4.738], [3.913, 0.664, 0.118], [6.995, 6.968, 6.614], [4.424, 9.729, 4.319], [9.293, 1.923, 9.474], [1.424, 0.273, 0.146], [2.436, 1.41, 5.246], [5.676, 2.151, 5.033], [0.034, 3.735, 1.473], [9.896, 4.727, 9.301], [9.227, 9.991, 7.572], [6.593, 1.772, 0.519]], "Hf": [[5.471, 8.315, 1.374], [3.487, 9.253, 7.642], [5.046, 6.535, 9.069], [4.684, 2.239, 7.747], [3.008, 2.641, 2.552], [0.579, 7.445, 7.733], [8.506, 2.635, 6.777], [2.8, 5.754, 1.985]], "N": [[9.269, 5.159, 0.779], [4.376, 4.374, 1.814], [3.768, 7.088, 0.597], [1.772, 4.052, 1.803], [7.602, 5.638, 5.503], [10.022, 1.315, 7.878], [8.899, 6.723, 3.043], [5.508, 10.149, 0.361], [3.77, 8.417, 5.461], [7.127, 4.505, 2.854], [9.713, 3.092, 3.047], [4.848, 4.657, 4.637], [5.425, 0.281, 7.535], [2.412, 7.714, 8.705], [7.994, 9.101, 8.901], [2.912, 6.309, 3.997], [2.581, 0.989, 1.42], [6.256, 3.067, 6.785], [2.017, 3.095, 4.406], [2.686, 0.326, 9.118], [7.417, 1.684, 2.14], [4.069, 4.642, 8.982], [5.985, 0.286, 4.722], [6.552, 6.691, 0.362], [9.192, 8.099, 0.903], [1.363, 8.856, 3.801]], "O": [[6.958, 9.136, 2.46], [6.959, 6.435, 8.276], [5.078, 8.475, 8.666], [0.546, 1.123, 4.762], [6.901, 8.606, 6.195], [4.099, 8.971, 2.725], [1.371, 7.138, 5.983], [2.841, 4.936, 6.641], [3.174, 0.578, 3.894], [9.466, 6.486, 8.771], [8.751, 3.656, 8.447], [9.97, 8.993, 6.317], [2.472, 2.765, 7.974], [6.087, 6.892, 3.639], [1.821, 9.046, 0.871], [7.528, 2.499, 4.64], [1.128, 6.68, 0.977], [0.19, 9.147, 8.784], [5.069, 2.513, 3.328], [10.049, 0.566, 0.255], [0.015, 3.081, 10.221], [8.929, 9.855, 3.711], [4.034, 2.051, 5.861], [2.221, 0.286, 6.602], [7.957, 0.567, 6.58], [7.565, 1.323, 9.507], [1.175, 5.09, 8.632], [9.969, 3.402, 5.72], [5.263, 6.319, 6.562], [6.587, 3.707, 0.266], [4.784, 2.169, 10.07]], "Si": [[5.41, 4.133, 3.131], [0.301, 2.763, 4.42], [9.784, 6.63, 1.479], [2.563, 4.42, 8.121], [7.549, 6.002, 3.853], [2.276, 7.696, 0.043], [6.538, 10.159, 6.277], [2.233, 7.751, 4.762], [8.023, 2.92, 3.12]]}}, "structure_relaxed_by_dft": {"cubic_cell_side_angstrom": 10.354, "positions_angstrom": {"Al": [[9.374, 9.381, 10.066], [4.821, 3.891, 0.098], [1.499, 1.229, 7.916], [6.38, 9.956, 9.063], [4.684, 6.725, 4.836], [7.305, 0.28, 3.332], [6.04, 4.732, 6.069], [7.959, 7.277, 9.498], [8.572, 8.471, 2.613], [2.437, 9.768, 2.552], [7.359, 5.092, 0.991], [2.945, 4.638, 4.978], [0.036, 9.726, 4.728], [3.906, 0.656, 0.107], [7.004, 6.964, 6.627], [4.411, 9.724, 4.295], [9.277, 1.916, 9.459], [1.423, 0.256, 0.131], [2.435, 1.421, 5.233], [5.666, 2.158, 5.043], [0.043, 3.724, 1.469], [9.871, 4.719, 9.288], [9.218, 9.964, 7.557], [6.566, 1.737, 0.528]], "Hf": [[5.471, 8.306, 1.355], [3.494, 9.239, 7.624], [5.021, 6.537, 9.018], [4.653, 2.248, 7.75], [3.017, 2.621, 2.546], [0.569, 7.411, 7.711], [8.484, 2.626, 6.769], [2.793, 5.748, 1.982]], "N": [[9.246, 5.142, 0.776], [4.362, 4.364, 1.819], [3.771, 7.067, 0.585], [1.779, 4.039, 1.801], [7.588, 5.639, 5.509], [10.005, 1.3, 7.865], [8.907, 6.711, 3.046], [5.527, 10.179, 0.372], [3.768, 8.411, 5.447], [7.121, 4.508, 2.859], [9.701, 3.104, 3.053], [4.848, 4.674, 4.643], [5.413, 0.284, 7.524], [2.432, 7.688, 8.67], [7.993, 9.083, 8.873], [2.921, 6.301, 3.99], [2.571, 0.985, 1.401], [6.232, 3.068, 6.793], [2.016, 3.108, 4.404], [2.687, 0.307, 9.093], [7.403, 1.685, 2.15], [4.052, 4.627, 8.977], [5.975, 0.29, 4.712], [6.537, 6.675, 0.369], [9.167, 8.073, 0.889], [1.36, 8.848, 3.782]], "O": [[6.955, 9.126, 2.443], [6.956, 6.434, 8.283], [5.071, 8.492, 8.706], [0.549, 1.129, 4.746], [6.877, 8.59, 6.174], [4.093, 8.974, 2.699], [1.369, 7.113, 5.96], [2.85, 4.919, 6.64], [3.168, 0.601, 3.865], [9.447, 6.474, 8.772], [8.73, 3.651, 8.432], [9.964, 8.971, 6.301], [2.454, 2.755, 7.974], [6.088, 6.895, 3.627], [1.829, 9.023, 0.858], [7.525, 2.505, 4.656], [1.125, 6.659, 0.972], [0.211, 9.112, 8.775], [5.053, 2.525, 3.35], [10.038, 0.559, 0.253], [0.011, 3.079, 10.2], [8.918, 9.836, 3.716], [4.026, 2.055, 5.859], [2.224, 0.284, 6.578], [7.94, 0.561, 6.578], [7.549, 1.322, 9.492], [1.158, 5.092, 8.61], [9.96, 3.403, 5.735], [5.251, 6.327, 6.59], [6.574, 3.683, 0.278], [4.756, 2.165, 10.036]], "Si": [[5.404, 4.145, 3.135], [0.304, 2.777, 4.425], [9.766, 6.61, 1.474], [2.555, 4.414, 8.121], [7.553, 6.002, 3.86], [2.282, 7.673, 0.024], [6.52, 10.143, 6.264], [2.23, 7.745, 4.745], [8.012, 2.919, 3.126]]}}, "run_times": ["melt and quench on the learned potential PET-MAD-S 1.6 (with VASP's single points, to correct its pressure), 6 runs (98 to 100 atoms): 6,258 to 7,041 s each on 4 vCPUs (AMD EPYC, Intel Xeon).", "r²SCAN+rVV10 relaxation in VASP, 6 runs (98 to 100 atoms): 199 to 615 s each on 16 vCPUs (AMD EPYC, Intel Xeon).", "r²SCAN response to a field in VASP, 4 runs (100 atoms): 523 to 1,147 s each on 16 vCPUs (AMD EPYC, Intel Xeon).", "r²SCAN+rVV10 force constants in VASP, 4 runs (100 atoms): 520 to 780 s each on 16 vCPUs (AMD EPYC, Intel Xeon).", "r²SCAN+rVV10 elastic constants in VASP, 6 runs (98 to 100 atoms): 817 to 1,054 s each on 16 vCPUs (AMD EPYC).", "HSE06 levels in VASP, 4 runs (100 atoms): 136 to 187 s each on 16 vCPUs (AMD EPYC).", "r²SCAN optical spectrum in VASP, 4 runs (100 atoms): 518 to 714 s each on 16 vCPUs (AMD EPYC)."]}